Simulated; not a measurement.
{"formula": "Mg5Bi", "space_group": "Pmmn", "property": "orbital make-up of the electronic states", "method": {"name": "r²SCAN, with Löwdin's projections of the states", "program": "our DFT code", "known_error": "In our tests on 61 crystals, our DFT code and VASP agreed within 0.05 eV on a centre and 1 point on a share nine times in ten, but another choice of orbitals often changes a share by 10 to 60% of itself, and typically moves a centre by 0.1 eV, or by 0.3 for an early metal's d and 0.7 for a metal's p."}, "notes": ["Our DFT code projects the states on free atoms' orbitals, made orthogonal by Löwdin's method, and our own script averages over energy, so counts and shares are approximate.", "A shell's centre is the mean energy of the middle 80% of its filled states, over all its element's atoms, and its marks are the means around their 10% and 90% points. Its count includes its share of the bonds, so a formally empty shell has one too.", "Energies are from the Fermi level, and states are counted down to −17 eV. A shell may have gaps between its marks, so its centre is a mean and needn't be a level. Weight in a distant band can pull a mark far out, and the centre too.", "Densities of states are of both spins, and are converged to about 5%, except beside narrow peaks and in dips. Those at the Fermi level are averaged over about 0.1 eV, so beside a steep edge they take in its tail.", "These states are calculated without spin–orbit coupling, which would split Bi 6p."], "caution": "Some of these results are doubtful; see the notes after them.", "structure": {"origin_choice": 2, "cell": {"a": 4.4, "b": 9.994, "c": 6.482}, "sites": [["Mg", "2a", 0.25, 0.25, 0.1268], ["Mg", "4e", 0.25, 0.5798, 0.1186], ["Mg", "4e", 0.25, 0.5815, 0.632], ["Bi", "2a", 0.25, 0.25, 0.6272]], "relaxed_in": "r²SCAN", "starting_structure": "a calculated one from the Alexandria database"}, "values": {"filled_shells": {"Bi 6s": {"electrons_per_atom": 1.9, "centre_eV": -11.49, "lower_mark_eV": -11.9, "upper_mark_eV": -7.1}, "Bi 6p": {"electrons_per_atom": 4.6, "centre_eV": -3.32, "lower_mark_eV": -5.5, "upper_mark_eV": -1.2}}, "states_at_the_fermi_level_per_eV_per_atom": 0.41, "mean_states_per_eV_per_atom_in_ranges_from_the_fermi_level": {"−1.5 to 0 eV": 0.36, "−0.3 to 0 eV": 0.39, "0 to 0.3 eV": 0.39, "0 to 1.5 eV": 0.44}, "shares_at_the_fermi_level_percent": {"Bi 6p": 12, "Bi 6s": 1, "the rest": 87}, "states_at_the_fermi_level_per_eV_per_atom_of_its_element": {"Bi 6s": 0.024, "Bi 6p": 0.3}}, "ground_state": {"method": "r²SCAN", "program": "our DFT code", "energy_above_hull_meV_per_atom": 86, "magnetic_order": "none"}, "notes_on_the_results": {"notes": ["Within 1.5 eV of the Fermi level the density of states, per eV and atom and averaged over about 0.1 eV, is highest (0.49) at +1.35 eV. Within 1.5 eV of the Fermi level it is lowest (0.32) at −0.90 eV.", "The rest of the states lies in shells that aren't named, such as most elements' outer s, or in no orbital, as between the atoms. At the Fermi level it is so large that the named shells are a poor description. Most metals' empty p shells aren't projected on, so their neighbours' counts and shares take in part of that weight.", "The remaining notes are on the crystal's structure and ground state.", "The crystal's relaxation began in space group P2_1/m with 12 atoms in the primitive cell, and ended within 0.03 Å of the higher symmetry of space group Pmmn.", "Another structure of this formula, one from Alexandria in space group Cmmm, lies 10 meV per atom below the crystal."]}, "run_times": {"this_property": ["Our DFT code, r²SCAN single point with density of states (12 atoms, 192 k-points, 1,050-point k-mesh for the density of states): 38 s on 16 vCPUs (Intel Xeon)."]}}